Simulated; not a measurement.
{"material": "Ce(001) on Sc₂O₃(110) (bixbyite structure)", "family": "metal films on oxides and halides", "design": {"metal": "Ce(001)", "substrate": "Sc2O3(110)"}, "method": "The DFT code. r²SCAN+rVV10 with PAW at 450 eV, with spin where the film is Fe, Co, Ni or Cr. A film of four planes (six for Ga, Sb and Bi) is strained to share a cell with the ceramic's slab, usually of up to 140 atoms. PET-MAD picks the best of 16 placings, and DFT relaxes the ceramic's upper half and the film's two nearest planes, with the rest of the film rigid. Barriers use the bulk's HSE06 band edges. Each material's crystal, surface energy and band edges were calculated once beforehand, and aren't among a design's timed runs.", "check_against_measurements": {"summary": "The work of adhesion was compared with published wetting, mostly read at second hand (Harding 1970, Ogino 1973, Li 1992, Gladkikh 2015, and others). Nearly all is of liquid drops, whose works were divided by 0.78, the median ratio of the liquids' measured tensions to the calculated surface energies. On 46 pairs, changes were 0.73 J/m² off, against 0.84 for predicting none, but changes of substrate alone were no better than predicting none, and Fe, Co and Ni on silica came out about 1 J/m² too low. So the least change is supported only for a change of metal. A single contact angle, fitted to all pairs, does better, at 0.60. Pairs that reacted in the laboratory were left out, though some are allowed here, such as Ti on MgO. The angle was not scored, and the height and the barrier are unchecked. Three pairs that were found later, on Y₂O₃ and BaTiO₃, were missed by 0.4 to 0.6 J/m², and leave those figures nearly as they are. Only 16 of the listed crystals were compared, so the rest are unchecked, as are films of Sb, Bi and compounds.", "properties": {"work of adhesion": {"bar": "missed, with an error in a change of 0.73 J/m² where at most 0.45 was allowed, and 73% of signs right where 80% were needed", "least_change_taken_as_resolved": "0.8 J/m²"}}, "failed": {"a work of adhesion's change between two substrates": "an error in a change of 0.68 J/m², against a bar of 0.45 and 0.60 for predicting no change"}}, "no_result": "A structure did not settle.", "run_times": ["search of a film's placings with PET-MAD (208 atoms): 342 s on 16 vCPUs (AMD EPYC).", "r²SCAN+rVV10 relaxation of a slab, 9 runs (48 to 208 atoms): 3,630 to 9,306 s each on 16 vCPUs (AMD EPYC, Intel Xeon).", "r²SCAN+rVV10 relaxation of a slab (160 atoms): 179 s on 16 vCPUs (AMD EPYC)."]}